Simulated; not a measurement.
{"formula": "Cs2SrV3F12", "space_group": "C2/m", "property": "magnetic ordering temperature, exchange couplings and magnons", "method": {"name": "r²SCAN+U (U = 1 eV on V) fit to collinear orders' energies, with a classical Monte Carlo", "program": "The DFT code and UppASD 6.0.2", "known_error": "On oxides and fluorides with a U it was mostly too low, and came within a quarter of the measured ordering temperature for 7 of 9 in our first test but only 1 of 11 in a second, where it gave 0.1 to 2 times the measured one, and it was far too high for a ferromagnetic iodide."}, "notes": ["These values belong to the calculated collinear order, which may well not be the real one, and another order would have others.", "The couplings are from the energies of collinear orders, with the relaxed crystal held. 24 runs were made, in cells of up to 36 atoms. The k-meshes have 32 to 64 points.", "The Curie–Weiss temperature is much rougher than an ordering temperature, and can have the wrong sign where couplings compete.", "A coupling's neighbours are the number of such pairs that an atom of its first site has, on average.", "With a U the couplings and magnons may still be too strong. Classical spins order too low, which can hide that in the temperature.", "An element's sites are numbered as they come in the structure.", "The remaining notes are on the crystal's structure and ground state.", "In our tests on five chlorides and bromides, the gap in r²SCAN with a U was up to 1.5 eV too narrow. We have tested no fluoride, whose gap may be several eV too narrow.", "r²SCAN+U can choose the wrong magnetic order, or give one to a crystal that really has none.", "With a U, an order of the d orbitals can distort a crystal far more than it really does."], "caution": "Some of these results are doubtful; see the notes after them.", "values": {"curie_temperature_K": 39, "mean_field_temperature_K": 183, "curie_weiss_temperature_K": 183, "model_keeps_the_order": true, "magnon_bandwidth_meV": 106, "mean_spins_with_what_they_induce_μB": {"V2": 2.1, "V1": 2.9}, "chief_couplings": [{"pair": "V2–V2", "distance_Å": 3.75, "neighbours": 2, "J_meV": -3.9}, {"pair": "V2–V2", "distance_Å": 6.52, "neighbours": 2, "J_meV": -2.2}, {"pair": "V2–V2", "distance_Å": 7.52, "neighbours": 2, "J_meV": -2.2}, {"pair": "V2–V2", "distance_Å": 7.52, "neighbours": 2, "J_meV": 2.1}, {"pair": "V2–V1", "distance_Å": 3.76, "neighbours": 2, "J_meV": 21.6}, {"pair": "V2–V1", "distance_Å": 6.5, "neighbours": 2, "J_meV": 0.9}, {"pair": "V1–V1", "distance_Å": 7.52, "neighbours": 4, "J_meV": -5.0}]}, "structure": {"cell": {"a": 12.788, "b": 7.5, "c": 7.748, "beta": 126.12}, "sites": [["Cs", "4i", 0.3944, 0, 0.6382], ["Sr", "2a", 0, 0, 0], ["V", "2c", 0, 0, 0.5], ["V", "4e", 0.25, 0.25, 0], ["F", "4i", 0.1002, 0, 0.3725], ["F", "4i", 0.2426, 0, 0.0841], ["F", "8j", 0.1171, 0.2012, 0.7009], ["F", "8j", 0.1165, 0.288, 0.0375]], "relaxed_in": "r²SCAN+U (U = 1 eV on V)", "starting_structure": "a calculated one from the Alexandria database"}, "ground_state": {"method": "r²SCAN+U", "program": "dft", "energy_above_hull_meV_per_atom": 11, "magnetic_order": "ferromagnetic", "kind_of_order_is_decided_in_this_method": false}, "notes_on_the_results": {"notes": ["They are fitted to E = −Σ J e·e over pairs of unit vectors, so a positive J favours parallel spins. There are 14 couplings, out to 7.5 Å, which take in those of longer bonds. Of the couplings, 7 are too small to tell from none, and taken as none. The fit misses the energies by 0.48 meV per spin, where those energies span 60 meV per spin.", "All of one atom's couplings add up to: V2 +32.5, V1 +69.9 meV.", "In the model this order is stable against every small turn, so no spiral, canting or other order lies lower.", "In one direction its order has next to no stiffness, since its layers or chains are hardly coupled or since couplings cancel, and a lone layer or chain of such spins never quite orders. So the Monte Carlo's figure is only an estimate: the temperature at which the order spreads across the finite sample that was simulated, or across one of its layers. Whether and where the real crystal orders would depend on its anisotropy and on quantum fluctuations, which are left out.", "The magnons are from linear spin-wave theory without anisotropy, and some spins twist almost freely, at least in one direction, so no stiffness is given for the long waves.", "With the same couplings, quantum spins that all had one S would have mean-field and Curie–Weiss temperatures (S + 1)/S times as large as these classical ones. But the model's moments differ in size, and if the real spins do too, no such factor holds.", "The remaining notes are on the crystal's structure and ground state.", "The crystal's relaxation moved far from the starting structure.", "The crystal's relaxation began in space group R-3m with 18 atoms in the primitive cell, and didn't keep that symmetry.", "The magnetic order is undecided, since the lowest states are too close to rank with confidence."]}, "run_times": {"this_property": ["r²SCAN+U single point, 24 runs (spin-polarised): from 8 s (18 atoms, 4×4×4 k-mesh) to 1.9 min (36 atoms, 36 k-points) on 16 vCPUs, summing to 15 min.", "UppASD, classical Heisenberg Monte Carlo temperature scan with the model's ground state and spin waves, 2 runs (3 spins and 18 couplings per cell, supercells of some thousands of spins): 60 s to 5.3 min each on 16 vCPUs (AMD EPYC).", "Together these used 5.8 vCPU-hours."]}}